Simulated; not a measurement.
{"formula": "Sm2GeB2O8", "space_group": "Pbcn", "property": "electronic permittivity and Born charges", "method": {"name": "HSE06 perturbation theory, with the ions held, on the structure from r²SCAN", "program": "our DFT code", "known_error": "In our tests of HSE06 on 19 crystals without moments, the electronic permittivity was typically 2% from the measured one, and at worst 35% too low, but no tested crystal had 4f in the core."}, "notes": ["The indices and the reflectance, at normal incidence, hold well below the gap and above the vibrations, and the polarisability is by Clausius and Mossotti's relation. A single permittivity is a mean over directions, and the single index and the reflectance follow from the mean electronic permittivity. The principal indices are listed lowest first, and the birefringence is their spread.", "Tensors have x along a and y in the plane of a and b, and a Born tensor is that of the atom at its site's listed position, with a row for each direction of the field. An element's sites are numbered in the structure's order.", "The structure's stability wasn't tested in HSE06.", "The remaining notes are on the crystal's structure and ground state.", "Sm is calculated as trivalent, with its 4f electrons held in the core, so their moment and levels are left out. Its PAW file is pslibrary's, regenerated with an added f projector that was set by agreement with VASP.", "Sm's empty 4f level may really lie below the conduction band, and narrow the gap.", "The gap in r²SCAN is usually too narrow, unless a real 4f level lies inside it."], "values": {"electronic_permittivity": 3.41, "refractive_index": 1.85, "principal_refractive_indices": [1.827, 1.833, 1.877], "birefringence": 0.05, "reflectance_below_the_gap": 0.088, "electronic_polarisability_Å3_per_formula_unit": 15.1, "electronic_permittivity_tensor": [[3.52, 0, 0], [0, 3.36, 0], [0, 0, 3.34]], "born_charges_e": [{"site": "Sm", "mean": 3.94, "tensor": [[4.19, 0, -0.12], [-0.01, 3.9, 0.13], [-0.08, -0.17, 3.74]]}, {"site": "Ge", "mean": 3.43, "tensor": [[3.59, 0, 0.02], [0, 3.26, 0], [-0.08, 0, 3.43]]}, {"site": "B", "mean": 2.41, "tensor": [[2.46, 0.21, 0.16], [-0.13, 2.32, -0.14], [0.02, 0.04, 2.46]]}, {"site": "O1", "mean": -2.07, "tensor": [[-2.36, -0.07, -0.2], [-0.11, -1.71, 0.54], [-0.14, 0.71, -2.14]]}, {"site": "O2", "mean": -1.95, "tensor": [[-2.44, 0.15, -0.21], [0.32, -1.71, -0.41], [-0.22, -0.38, -1.71]]}, {"site": "O3", "mean": -2.08, "tensor": [[-1.82, 0.03, -0.11], [0.03, -2.15, 0.14], [0, 0.04, -2.27]]}, {"site": "O4", "mean": -1.97, "tensor": [[-1.83, 0.36, -0.17], [0.46, -2.28, -0.22], [-0.13, -0.15, -1.79]]}]}, "structure": {"cell": {"a": 13.606, "b": 4.442, "c": 9.38}, "sites": [["Sm", "8d", 0.1404, 0.0422, 0.0259], ["Ge", "4c", 0, 0.5745, 0.25], ["B", "8d", 0.2002, 0.4682, 0.2964], ["O", "8d", 0.0045, 0.205, 0.9012], ["O", "8d", 0.1065, 0.3447, 0.2332], ["O", "8d", 0.1922, 0.4618, 0.4489], ["O", "8d", 0.2171, 0.2211, 0.7406]], "relaxed_in": "r²SCAN", "starting_structure": "a measured one from the Crystallography Open Database"}, "ground_state": {"method": "r²SCAN", "program": "our DFT code", "energy_above_hull_meV_per_atom": 0, "magnetic_order_without_4f_moments": "none"}, "run_times": {"this_property": ["Our DFT code, HSE06 single point (52 atoms, 6 k-points): 1.8 min on 16 vCPUs (Intel Xeon).", "Our DFT code, HSE06 DFPT permittivity and Born charges with their ground state (52 atoms, 6 k-points): 20 min on 16 vCPUs (Intel Xeon).", "Together these used 5.8 vCPU-hours."]}}